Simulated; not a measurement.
{"material": "PtGe on Ga₂AsSb(001)", "family": "semiconductors under one contact", "design": {"semiconductor": "Ga2AsSb", "face": "(001)", "contact": "PtGe"}, "name": "PtGe on Ga₂AsSb(001)", "semiconductor": "Ga2AsSb", "semiconductor_face": "(001)", "contact": "PtGe", "contact_structure": "MnP type", "contact_space_group": "Pnma", "spin": "none, so any magnetic order is left out", "terminating_element": null, "segregated_element": null, "method": "Periodic cells of alternating semiconductor and contact, each with two interfaces and its own orientation of the contact, which takes the strain. The learned potential PET-MAD chose each cell's endings and arrangement. Our DFT code then relaxed all but the semiconductor's middle in r²SCAN (PAW, 480 eV). A barrier joins r²SCAN's Fermi level to the bulk's HSE06 band edges through the electrostatic potential in that middle, with spin–orbit coupling in the valence edge. It and the interface energy are means of the cell's two interfaces. The interface energy is against the bulk semiconductor and the strained contact, whose strain energy is the learned potential's, at the chemical potentials given, which are in the middle of any range that is left free, and against the pure element for any added atoms. That with no reservoir has each cell at the potentials that favour it least, of those that the two crystals allow with the difference between the two mixed elements held as given. A relaxation has settled once its forces are under 0.12 eV/Å and the next step promises under 0.03 eV, or once they are under 0.35 eV/Å and two steps have gained under 0.03 eV.", "check_against_measurements": {"summary": "The calculated electron barriers were compared with 84 published values, for cleanly laid metals and a few silicides on 16 semiconductors, and their difference between two semiconductors under one contact was 0.42 eV off (root mean square), or 0.38 eV without two partly finished cases. Diamond, SiC, GaN and ZnO were then set aside, as their barriers had been 0.6 to 1.2 eV off in separate checks of changing the contact, and on the other eleven it was 0.30 eV off, against 0.58 eV for predicting none, with barriers that were 0.16 eV too low on average, and nearly 0.4 eV on ZnS, ZnTe and CdTe. The difference between two contacts on one III–V crystal was worse than predicting none, and so was that between two nitrides or other such compounds on Si or Ge. On Ge, counting a later comparison, six of the seven contacts that were calculated under 0.35 eV measure 0.49 to 0.60. The ordered alloys, InAs, GaSb, AlSb, AlP, BP, BAs, BeTe, CdSe, the polar faces of CdS, compound contacts on any of these but Si and Ge, hole barriers, interface energies and the effect of changing the face are unchecked.", "properties": {"electron barrier": {"bar": "missed, with an error in a change of 0.42 eV, against a bar of 0.40 and 1.50 for predicting no change, once two partly finished cases are counted", "least_change_taken_as_resolved": "0.45 eV"}}, "failed": {"a barrier's change between two contacts on one III–V crystal": "an error in a change of 0.22 eV, against a bar of 0.40 and 0.17 for predicting no change", "a barrier's change between two nitrides or other such compounds on Si or Ge": "an error in a change of 0.36 eV, against a bar of 0.40 and 0.26 for predicting no change"}}, "notes": ["arsenic's chemical potential is against its layers as r²SCAN relaxed them, which lie much further apart than in grey arsenic", "every interface is clean and at 0 K; the search lets the outer 3 to 4 Å of each crystal mix, which for a reactive metal can take up most or all of the contact, as that may be only 11 Å thick", "the search is short and can miss the lowest arrangement, and the barriers have no image lowering or band bending", "the k-mesh is shifted to leave out the zone's centre, so states at a band's very edge aren't sampled; a negative barrier means that the Fermi level lies in the band, and its size is rough", "VASP supplied the band edges' small steps from the k-mesh to the true extrema, and the spin–orbit shift", "the two mixed elements' chemical potentials differ as the energies of formation of GaAs and GaSb do, or as nearly as the contact allows", "Ga₂AsSb is an ordered crystal, which stands for the alloy with equal parts", "a parent compound's calculated gap is 0.2 to 0.4 eV too narrow, so this crystal's is probably narrower than the real alloy's"], "caution": "Some of these results are doubtful; see the notes after them.", "electron_barrier_eV": 0.17, "hole_barrier_eV": 0.24, "hse06_band_gap_eV": 0.41, "interface_energy_J_per_m2": 0.44, "interface_energy_with_no_reservoir_J_per_m2": 0.95, "values_are": "means over the cells", "cells_without_a_result": 0, "barrier_standard_error_eV": 0.07, "barrier_standard_error_is": "from the 0.14 eV by which such a contact's cells usually scatter", "chemical_potentials_against_the_elements_eV": {"Ga": -0.2, "As": -0.63, "Sb": -0.2, "Pt": -0.47, "Ge": -0.47}, "cells": [{"contact_face": "(100)", "contact_strains_percent": [6.0, -3.6], "area_angstrom2": 69.7, "formula": "As16Ga37Ge23Pt31Sb16", "electron_barrier_eV": 0.04, "hole_barrier_eV": 0.37, "interface_energy_J_per_m2": 0.45, "rough_electron_barriers_at_the_semiconductors_upper_and_lower_faces_from_the_field_in_its_middle_eV": [0.22, -0.15], "k_mesh": [4, 2, 1], "largest_force_eV_per_angstrom": 0.08, "relaxation_settled": true, "thickest_mixed_layer_angstrom": 2.6, "contact_atoms": 54, "contact_atoms_over_3.6_angstrom_from_the_semiconductors": 27, "structure_from_the_learned_potential": {"lattice_angstrom": [[4.176, 4.176, 0.0], [-8.351, 8.351, 0.0], [2.122, -1.369, 37.993]], "species": ["Pt", "Pt", "Pt", "Pt", "Pt", "Pt", "Ge", "Ge", "Ge", "Ge", "Ga", "Ge", "Pt", "Pt", "Pt", "Pt", "Pt", "Ga", "Ga", "Ga", "Pt", "Sb", "Sb", "Sb", "Sb", "Ga", "Ga", "Ga", "Ga", "As", "As", "As", "As", "Ga", "Ga", "Ga", "Ga", "Sb", "Sb", "Sb", "Sb", "Ga", "Ga", "Ga", "Ga", "As", "As", "As", "As", "Ga", "Ga", "Ga", "Ga", "Sb", "Sb", "Sb", "Sb", "Ga", "Ga", "Ga", "Ga", "As", "As", "As", "As", "Ga", "Ga", "Ga", "Ga", "Sb", "Sb", "Sb", "Sb", "Ga", "Ga", "Ga", "Ga", "As", "As", "As", "As", "Pt", "Ga", "Ga", "Ga", "Ga", "Ga", "Pt", "Pt", "Pt", "Pt", "Pt", "Pt", "Ge", "Ge", "Ge", "Ge", "Ge", "Ge", "Pt", "Pt", "Pt", "Pt", "Pt", "Pt", "Ge", "Ge", "Ge", "Ge", "Ge", "Ge", "Pt", "Pt", "Pt", "Pt", "Pt", "Pt", "Ge", "Ge", "Ge", "Ge", "Ge", "Ge"], "cartesian_positions_angstrom": [[0.853, 5.425, -15.771], [-5.812, 7.104, -15.874], [-4.728, 11.032, -15.783], [-1.968, 8.299, -15.788], [-3.112, 4.316, -15.726], [-0.248, 1.437, -15.787], [-0.871, 3.624, -14.761], [-3.554, 6.565, -14.745], [-6.384, 9.298, -14.735], [-2.826, 10.066, -14.004], [2.897, 4.543, -13.771], [0.248, 7.42, -13.687], [-5.276, 7.542, -13.126], [0.44, 4.956, -13.029], [-5.112, 10.488, -13.003], [-2.142, 7.659, -12.992], [-1.519, 2.68, -12.44], [-1.956, 5.227, -12.275], [0.999, 2.576, -12.23], [-1.883, 9.762, -11.562], [-3.976, 4.198, -11.191], [-3.804, 6.964, -10.976], [0.821, 5.888, -10.53], [-4.162, 10.552, -10.49], [-0.375, 2.056, -9.997], [-4.135, 4.219, -8.78], [-4.196, 8.518, -8.768], [-4.177, 12.412, -8.625], [0.014, 4.196, -8.551], [-2.081, 8.372, -7.393], [-6.234, 8.313, -7.328], [2.106, 4.12, -7.217], [-2.12, 4.258, -7.279], [-2.099, 6.329, -5.904], [-6.253, 6.238, -5.922], [-6.266, 10.384, -5.882], [2.089, 6.282, -5.906], [0.0, 6.264, -4.326], [-4.176, 6.264, -4.326], [-4.176, 10.439, -4.326], [0.0, 2.088, -4.326], [-4.176, 4.176, -2.748], [-4.176, 8.351, -2.748], [0.0, 0.0, -2.748], [0.0, 4.176, -2.748], [-2.088, 8.351, -1.374], [-6.264, 8.351, -1.374], [2.088, 4.176, -1.374], [-2.088, 4.176, -1.374], [-2.088, 6.264, 0.0], [-6.264, 6.264, 0.0], [-6.264, 10.439, 0.0], [2.088, 6.264, 0.0], [0.0, 6.264, 1.579], [-4.176, 6.264, 1.579], [-4.176, 10.439, 1.579], [0.0, 2.088, 1.579], [-4.176, 4.176, 3.158], [-4.176, 8.351, 3.158], [0.0, 0.0, 3.158], [0.0, 4.176, 3.158], [-2.088, 8.351, 4.531], [-6.264, 8.351, 4.531], [2.088, 4.176, 4.531], [-2.088, 4.176, 4.531], [-2.11, 6.268, 5.891], [-6.272, 6.272, 5.915], [-6.252, 10.434, 5.915], [2.101, 6.257, 5.912], [-0.021, 6.244, 7.439], [0.023, 2.067, 7.504], [-4.186, 6.312, 7.512], [-4.171, 10.459, 7.545], [-4.091, 4.166, 8.981], [-0.026, 4.178, 9.046], [-4.112, 8.383, 9.12], [4.088, 4.193, 9.157], [-2.088, 3.922, 10.376], [1.981, 4.258, 10.506], [-1.869, 8.09, 10.551], [-6.692, 8.397, 11.024], [-4.232, 8.518, 11.524], [-1.817, 5.898, 11.728], [1.239, 2.342, 11.895], [1.942, 6.224, 12.156], [-3.808, 10.901, 12.452], [-0.707, 8.604, 12.704], [-0.176, 6.246, 13.592], [-0.352, 3.048, 13.672], [-5.868, 8.743, 13.763], [2.578, 3.344, 13.793], [-3.192, 5.974, 13.78], [-2.956, 8.972, 13.834], [0.104, 0.804, 14.518], [-5.485, 6.503, 14.613], [-2.624, 3.68, 14.541], [0.75, 4.576, 15.353], [-4.819, 10.169, 15.516], [-1.983, 7.328, 15.491], [0.239, 6.92, 16.5], [-2.597, 9.718, 16.594], [2.963, 4.188, 16.558], [-6.599, 8.628, 16.525], [-1.013, 3.053, 16.539], [-3.809, 5.847, 16.576], [-4.293, 8.038, 17.576], [1.261, 2.497, 17.537], [-1.481, 5.246, 17.538], [-3.525, 11.441, 18.315], [2.066, 5.847, 18.321], [-0.725, 8.604, 18.303], [-2.944, 9.124, 19.39], [2.598, 3.534, 19.386], [-0.168, 6.316, 19.369], [-5.976, 8.878, 19.341], [-0.398, 3.283, 19.408], [-3.19, 6.062, 19.349], [-5.482, 6.65, 20.407], [0.09, 1.046, 20.456], [-2.682, 3.839, 20.407], [-4.85, 10.155, 21.202], [0.739, 4.601, 21.221], [-2.047, 7.408, 21.147]]}, "structure_relaxed_in_r2scan": {"lattice_angstrom": [[4.176, 4.176, 0.0], [-8.351, 8.351, 0.0], [2.121, -1.385, 37.921]], "species": ["Pt", "Pt", "Pt", "Pt", "Pt", "Pt", "Ge", "Ge", "Ge", "Ge", "Ga", "Ge", "Pt", "Pt", "Pt", "Pt", "Pt", "Ga", "Ga", "Ga", "Pt", "Sb", "Sb", "Sb", "Sb", "Ga", "Ga", "Ga", "Ga", "As", "As", "As", "As", "Ga", "Ga", "Ga", "Ga", "Sb", "Sb", "Sb", "Sb", "Ga", "Ga", "Ga", "Ga", "As", "As", "As", "As", "Ga", "Ga", "Ga", "Ga", "Sb", "Sb", "Sb", "Sb", "Ga", "Ga", "Ga", "Ga", "As", "As", "As", "As", "Ga", "Ga", "Ga", "Ga", "Sb", "Sb", "Sb", "Sb", "Ga", "Ga", "Ga", "Ga", "As", "As", "As", "As", "Pt", "Ga", "Ga", "Ga", "Ga", "Ga", "Pt", "Pt", "Pt", "Pt", "Pt", "Pt", "Ge", "Ge", "Ge", "Ge", "Ge", "Ge", "Pt", "Pt", "Pt", "Pt", "Pt", "Pt", "Ge", "Ge", "Ge", "Ge", "Ge", "Ge", "Pt", "Pt", "Pt", "Pt", "Pt", "Pt", "Ge", "Ge", "Ge", "Ge", "Ge", "Ge"], "cartesian_positions_angstrom": [[0.848, 5.429, -15.707], [-5.81, 7.071, -15.866], [-4.708, 11.018, -15.789], [-1.952, 8.292, -15.745], [-3.101, 4.293, -15.679], [-0.24, 1.437, -15.787], [-0.814, 3.658, -14.783], [-3.568, 6.552, -14.713], [-6.409, 9.285, -14.678], [-2.873, 10.085, -14.005], [2.864, 4.539, -13.824], [0.161, 7.409, -13.693], [-5.296, 7.555, -13.127], [0.464, 4.952, -12.934], [-5.144, 10.541, -12.998], [-2.205, 7.652, -12.954], [-1.546, 2.69, -12.529], [-1.964, 5.234, -12.33], [0.947, 2.501, -12.237], [-1.884, 9.754, -11.584], [-3.945, 4.229, -11.184], [-3.859, 6.978, -10.959], [0.918, 5.936, -10.485], [-4.142, 10.555, -10.493], [-0.329, 2.031, -9.958], [-4.139, 4.224, -8.778], [-4.221, 8.545, -8.773], [-4.169, 12.382, -8.605], [0.056, 4.18, -8.545], [-2.095, 8.377, -7.39], [-6.24, 8.3, -7.308], [2.122, 4.106, -7.193], [-2.1, 4.271, -7.281], [-2.1, 6.337, -5.906], [-6.254, 6.23, -5.918], [-6.266, 10.364, -5.878], [2.097, 6.285, -5.913], [0.0, 6.264, -4.326], [-4.176, 6.264, -4.326], [-4.176, 10.439, -4.326], [0.0, 2.088, -4.326], [-4.176, 4.176, -2.748], [-4.176, 8.351, -2.748], [0.0, 0.0, -2.748], [0.0, 4.176, -2.748], [-2.088, 8.351, -1.374], [-6.264, 8.351, -1.374], [2.088, 4.176, -1.374], [-2.088, 4.176, -1.374], [-2.088, 6.264, 0.0], [-6.264, 6.264, 0.0], [-6.264, 10.439, 0.0], [2.088, 6.264, 0.0], [0.0, 6.264, 1.579], [-4.176, 6.264, 1.579], [-4.176, 10.439, 1.579], [0.0, 2.088, 1.579], [-4.176, 4.176, 3.158], [-4.176, 8.351, 3.158], [0.0, 0.0, 3.158], [0.0, 4.176, 3.158], [-2.088, 8.351, 4.531], [-6.264, 8.351, 4.531], [2.088, 4.176, 4.531], [-2.088, 4.176, 4.531], [-2.115, 6.269, 5.898], [-6.277, 6.272, 5.926], [-6.254, 10.429, 5.914], [2.1, 6.258, 5.917], [-0.027, 6.253, 7.436], [0.024, 2.074, 7.494], [-4.191, 6.311, 7.518], [-4.183, 10.464, 7.54], [-4.117, 4.169, 8.994], [-0.014, 4.184, 9.042], [-4.102, 8.388, 9.132], [4.089, 4.197, 9.141], [-2.081, 3.92, 10.355], [1.988, 4.276, 10.496], [-1.905, 8.081, 10.552], [-6.735, 8.376, 11.01], [-4.311, 8.547, 11.562], [-1.843, 5.898, 11.715], [1.26, 2.331, 11.906], [1.945, 6.256, 12.126], [-3.827, 10.9, 12.463], [-0.67, 8.624, 12.681], [-0.165, 6.254, 13.531], [-0.339, 3.012, 13.687], [-5.82, 8.753, 13.843], [2.567, 3.343, 13.821], [-3.173, 5.953, 13.805], [-2.936, 8.959, 13.831], [0.128, 0.774, 14.523], [-5.468, 6.488, 14.622], [-2.599, 3.663, 14.532], [0.755, 4.58, 15.342], [-4.8, 10.174, 15.557], [-1.972, 7.318, 15.486], [0.264, 6.901, 16.451], [-2.578, 9.709, 16.595], [2.988, 4.178, 16.569], [-6.6, 8.624, 16.548], [-1.004, 3.025, 16.55], [-3.805, 5.824, 16.589], [-4.282, 8.017, 17.579], [1.265, 2.504, 17.551], [-1.464, 5.238, 17.523], [-3.539, 11.447, 18.314], [2.057, 5.839, 18.322], [-0.719, 8.586, 18.287], [-2.94, 9.133, 19.356], [2.586, 3.531, 19.388], [-0.184, 6.328, 19.347], [-5.982, 8.903, 19.307], [-0.405, 3.307, 19.405], [-3.196, 6.088, 19.32], [-5.473, 6.669, 20.373], [0.086, 1.065, 20.456], [-2.684, 3.85, 20.39], [-4.836, 10.157, 21.16], [0.751, 4.61, 21.178], [-2.043, 7.38, 21.121]]}}, {"contact_face": "(001)", "contact_strains_percent": [0.5, -3.0], "area_angstrom2": 104.6, "formula": "As24Ga54Ge40Pt52Sb24", "electron_barrier_eV": 0.15, "hole_barrier_eV": 0.26, "interface_energy_J_per_m2": 0.4, "rough_electron_barriers_at_the_semiconductors_upper_and_lower_faces_from_the_field_in_its_middle_eV": [0.21, 0.08], "k_mesh": [4, 2, 1], "largest_force_eV_per_angstrom": 0.085, "relaxation_settled": true, "thickest_mixed_layer_angstrom": 1.6, "contact_atoms": 92, "contact_atoms_over_3.6_angstrom_from_the_semiconductors": 56, "structure_from_the_learned_potential": {"lattice_angstrom": [[4.176, 8.351, 0.0], [-8.351, 8.351, 0.0], [-2.851, 6.341, 39.384]], "species": ["Pt", "Pt", "Pt", "Pt", "Pt", "Ge", "Ge", "Ge", "Ge", "Ge", "Ge", "Ge", "Ge", "Ge", "Ge", "Pt", "Pt", "Pt", "Pt", "Pt", "Pt", "Pt", "Pt", "Pt", "Pt", "Ga", "Ga", "Ga", "Ga", "Ga", "Ga", "Sb", "Pt", "Sb", "Sb", "Sb", "Sb", "Sb", "Ga", "Ga", "Ga", "Ga", "Ga", "Ga", "As", "As", "As", "As", "As", "As", "Ga", "Ga", "Ga", "Ga", "Ga", "Ga", "Sb", "Sb", "Sb", "Sb", "Sb", "Sb", "Ga", "Ga", "Ga", "Ga", "Ga", "Ga", "As", "As", "As", "As", "As", "As", "Ga", "Ga", "Ga", "Ga", "Ga", "Ga", "Sb", "Sb", "Sb", "Sb", "Sb", "Sb", "Ga", "Ga", "Ga", "Ga", "Ga", "Ga", "As", "As", "As", "As", "As", "As", "Ga", "Ga", "Ga", "Ga", "Ga", "Ga", "Sb", "Sb", "Sb", "Sb", "Sb", "Sb", "Ga", "Ga", "Ga", "Ga", "Ga", "Ga", "As", "As", "As", "As", "As", "As", "Pt", "Ga", "Ga", "Ga", "Pt", "Ga", "Ga", "Ga", "Pt", "Pt", "Pt", "Pt", "Pt", "Pt", "Pt", "Pt", "Pt", "Ge", "Ge", "Ge", "Ge", "Ge", "Ge", "Ge", "Ge", "Ge", "Ge", "Pt", "Pt", "Pt", "Pt", "Pt", "Pt", "Pt", "Pt", "Pt", "Pt", "Ge", "Ge", "Ge", "Ge", "Ge", "Ge", "Ge", "Ge", "Ge", "Ge", "Pt", "Pt", "Pt", "Pt", "Pt", "Pt", "Pt", "Pt", "Pt", "Pt", "Ge", "Ge", "Ge", "Ge", "Ge", "Ge", "Ge", "Ge", "Ge", "Ge", "Pt", "Pt", "Pt", "Pt", "Pt"], "cartesian_positions_angstrom": [[-4.417, 6.532, -16.411], [-3.52, 13.174, -16.34], [1.561, 3.166, -16.309], [2.282, 9.754, -16.262], [-1.094, 8.088, -16.256], [-0.099, 10.513, -15.541], [-3.579, 8.878, -15.462], [-6.917, 7.423, -15.508], [2.426, 5.808, -15.305], [-0.689, 3.315, -15.156], [-3.746, 5.149, -14.493], [-2.788, 11.505, -14.449], [-0.255, 6.456, -14.262], [-6.363, 10.51, -14.09], [2.888, 8.802, -13.905], [-2.014, 13.98, -13.984], [-4.87, 12.592, -13.797], [0.348, 8.932, -13.762], [-2.526, 7.379, -13.683], [-1.745, 4.629, -13.293], [-7.216, 8.317, -13.224], [-0.597, 11.605, -13.25], [-4.196, 9.703, -13.097], [1.789, 6.667, -12.845], [-0.121, 2.463, -12.676], [-4.916, 7.332, -12.66], [-1.733, 9.425, -12.352], [1.602, 10.719, -12.218], [1.563, 4.244, -12.122], [-2.029, 13.053, -11.612], [-2.179, 6.201, -11.43], [-4.345, 15.28, -11.266], [-4.378, 12.681, -11.012], [-4.913, 10.184, -10.539], [0.239, 6.389, -10.448], [-0.183, 10.425, -10.268], [0.533, 2.084, -10.18], [-4.408, 6.273, -10.092], [-4.228, 16.57, -8.833], [0.156, 4.291, -8.749], [0.062, 8.339, -8.658], [-4.156, 12.594, -8.645], [-4.264, 8.435, -8.601], [-0.034, 12.463, -8.596], [-2.112, 12.515, -7.242], [-6.355, 8.318, -7.285], [-6.214, 12.575, -7.249], [2.132, 8.367, -7.312], [-2.019, 4.179, -7.376], [-2.094, 8.351, -7.334], [-2.097, 10.405, -5.898], [-6.271, 6.268, -5.882], [-6.276, 10.439, -5.909], [2.099, 6.303, -5.891], [2.111, 10.473, -5.932], [-2.092, 6.247, -5.938], [0.0, 10.439, -4.326], [-4.176, 6.264, -4.326], [-4.176, 10.439, -4.326], [-4.176, 14.615, -4.326], [0.0, 2.088, -4.326], [0.0, 6.264, -4.326], [-4.176, 4.176, -2.748], [-4.176, 8.351, -2.748], [-4.176, 12.527, -2.748], [0.0, 0.0, -2.748], [0.0, 4.176, -2.748], [0.0, 8.351, -2.748], [-2.088, 12.527, -1.374], [-6.264, 8.351, -1.374], [-6.264, 12.527, -1.374], [2.088, 8.351, -1.374], [-2.088, 4.176, -1.374], [-2.088, 8.351, -1.374], [-2.088, 10.439, 0.0], [-6.264, 6.264, 0.0], [-6.264, 10.439, 0.0], [2.088, 6.264, 0.0], [2.088, 10.439, 0.0], [-2.088, 6.264, 0.0], [0.0, 10.439, 1.579], [-4.176, 6.264, 1.579], [-4.176, 10.439, 1.579], [-4.176, 14.615, 1.579], [0.0, 2.088, 1.579], [0.0, 6.264, 1.579], [-4.176, 4.176, 3.158], [-4.176, 8.351, 3.158], [-4.176, 12.527, 3.158], [0.0, 0.0, 3.158], [0.0, 4.176, 3.158], [0.0, 8.351, 3.158], [-2.088, 12.527, 4.531], [-6.264, 8.351, 4.531], [-6.264, 12.527, 4.531], [2.088, 8.351, 4.531], [-2.088, 4.176, 4.531], [-2.088, 8.351, 4.531], [-2.136, 10.44, 5.911], [-6.263, 6.258, 5.895], [-6.273, 10.428, 5.894], [2.106, 6.277, 5.909], [2.115, 10.442, 5.926], [-2.082, 6.266, 5.916], [-0.025, 10.541, 7.438], [-4.19, 6.317, 7.498], [-4.148, 14.614, 7.499], [0.019, 6.287, 7.497], [0.045, 2.033, 7.539], [-4.231, 10.345, 7.528], [-4.378, 12.489, 8.996], [0.077, 8.474, 8.985], [-0.16, 12.611, 9.054], [0.128, 4.17, 9.05], [-8.151, 8.283, 9.181], [-4.252, 8.294, 9.242], [2.185, 8.49, 10.287], [-2.328, 12.254, 10.308], [-1.998, 8.089, 10.464], [2.098, 4.319, 10.591], [-6.221, 8.38, 10.806], [-1.525, 4.133, 10.898], [-3.852, 3.99, 11.397], [-1.426, 10.286, 11.463], [1.193, 6.639, 11.56], [-6.251, 10.659, 12.074], [-1.3, 6.28, 12.006], [2.576, 9.687, 12.43], [-3.115, 13.099, 12.484], [-3.915, 6.266, 12.511], [-6.295, 7.073, 13.071], [-2.69, 8.492, 13.118], [-5.616, 13.564, 13.154], [-0.617, 3.632, 13.19], [0.245, 10.251, 13.343], [-4.324, 11.129, 13.713], [-7.734, 9.485, 13.741], [1.632, 7.766, 13.861], [-0.973, 12.823, 13.889], [-4.36, 15.485, 14.281], [0.237, 5.732, 14.084], [-5.023, 8.828, 14.298], [-2.754, 3.782, 14.438], [-1.965, 10.451, 14.473], [-2.417, 7.488, 15.363], [-5.169, 12.713, 15.447], [-5.938, 6.132, 15.449], [-0.04, 2.749, 15.489], [0.777, 9.325, 15.583], [-5.964, 10.282, 16.233], [3.278, 8.698, 16.272], [-2.706, 12.018, 16.258], [-0.098, 6.93, 16.258], [-3.488, 5.326, 16.279], [1.156, 4.419, 16.958], [-1.444, 9.447, 16.884], [-3.895, 14.52, 16.771], [-2.223, 2.811, 16.886], [-4.622, 7.862, 16.761], [-3.807, 10.17, 17.576], [2.064, 6.805, 17.542], [-0.506, 11.823, 17.545], [-7.089, 8.456, 17.552], [-1.293, 5.151, 17.552], [-6.428, 11.221, 18.677], [-0.578, 7.914, 18.657], [-3.113, 12.962, 18.634], [2.751, 9.584, 18.638], [-3.952, 6.3, 18.638], [-3.013, 8.627, 19.434], [-5.496, 13.609, 19.366], [0.275, 10.284, 19.338], [-6.355, 6.94, 19.392], [-0.534, 3.572, 19.357], [-4.262, 11.095, 20.001], [1.61, 7.792, 19.976], [-0.958, 12.801, 19.974], [-7.621, 9.402, 19.985], [-1.792, 6.109, 19.96], [-5.188, 8.751, 20.775], [0.656, 5.433, 20.625], [-1.848, 10.505, 20.771], [-4.338, 15.394, 20.743], [-2.696, 3.734, 20.689], [-5.028, 12.618, 21.82], [0.816, 9.341, 21.763], [-5.914, 5.893, 21.866], [-0.052, 2.618, 21.773], [-2.539, 7.673, 21.84], [-5.99, 10.358, 22.545], [-0.108, 6.983, 22.397], [-2.624, 11.952, 22.769], [3.22, 8.61, 22.532], [-3.453, 5.305, 22.444]]}, "structure_relaxed_in_r2scan": {"lattice_angstrom": [[4.176, 8.351, 0.0], [-8.351, 8.351, 0.0], [-2.868, 6.34, 39.329]], "species": ["Pt", "Pt", "Pt", "Pt", "Pt", "Ge", "Ge", "Ge", "Ge", "Ge", "Ge", "Ge", "Ge", "Ge", "Ge", "Pt", "Pt", "Pt", "Pt", "Pt", "Pt", "Pt", "Pt", "Pt", "Pt", "Ga", "Ga", "Ga", "Ga", "Ga", "Ga", "Sb", "Pt", "Sb", "Sb", "Sb", "Sb", "Sb", "Ga", "Ga", "Ga", "Ga", "Ga", "Ga", "As", "As", "As", "As", "As", "As", "Ga", "Ga", "Ga", "Ga", "Ga", "Ga", "Sb", "Sb", "Sb", "Sb", "Sb", "Sb", "Ga", "Ga", "Ga", "Ga", "Ga", "Ga", "As", "As", "As", "As", "As", "As", "Ga", "Ga", "Ga", "Ga", "Ga", "Ga", "Sb", "Sb", "Sb", "Sb", "Sb", "Sb", "Ga", "Ga", "Ga", "Ga", "Ga", "Ga", "As", "As", "As", "As", "As", "As", "Ga", "Ga", "Ga", "Ga", "Ga", "Ga", "Sb", "Sb", "Sb", "Sb", "Sb", "Sb", "Ga", "Ga", "Ga", "Ga", "Ga", "Ga", "As", "As", "As", "As", "As", "As", "Pt", "Ga", "Ga", "Ga", "Pt", "Ga", "Ga", "Ga", "Pt", "Pt", "Pt", "Pt", "Pt", "Pt", "Pt", "Pt", "Pt", "Ge", "Ge", "Ge", "Ge", "Ge", "Ge", "Ge", "Ge", "Ge", "Ge", "Pt", "Pt", "Pt", "Pt", "Pt", "Pt", "Pt", "Pt", "Pt", "Pt", "Ge", "Ge", "Ge", "Ge", "Ge", "Ge", "Ge", "Ge", "Ge", "Ge", "Pt", "Pt", "Pt", "Pt", "Pt", "Pt", "Pt", "Pt", "Pt", "Pt", "Ge", "Ge", "Ge", "Ge", "Ge", "Ge", "Ge", "Ge", "Ge", "Ge", "Pt", "Pt", "Pt", "Pt", "Pt"], "cartesian_positions_angstrom": [[-4.331, 6.524, -16.345], [-3.525, 13.164, -16.305], [1.559, 3.137, -16.272], [2.296, 9.72, -16.224], [-1.066, 8.077, -16.219], [-0.1, 10.488, -15.545], [-3.592, 8.923, -15.449], [-6.917, 7.436, -15.483], [2.427, 5.801, -15.327], [-0.727, 3.4, -15.24], [-3.723, 5.114, -14.469], [-2.834, 11.527, -14.481], [-0.256, 6.497, -14.289], [-6.387, 10.461, -14.068], [2.843, 8.843, -13.847], [-2.005, 13.991, -13.987], [-4.94, 12.564, -13.788], [0.318, 8.955, -13.688], [-2.595, 7.367, -13.708], [-1.686, 4.658, -13.281], [-7.259, 8.314, -13.196], [-0.654, 11.596, -13.325], [-4.177, 9.73, -13.059], [1.785, 6.665, -12.837], [-0.167, 2.455, -12.657], [-4.969, 7.365, -12.622], [-1.748, 9.4, -12.294], [1.545, 10.802, -12.2], [1.477, 4.259, -12.167], [-2.015, 12.999, -11.626], [-2.18, 6.264, -11.45], [-4.348, 15.284, -11.251], [-4.385, 12.689, -11.036], [-4.882, 10.18, -10.493], [0.229, 6.371, -10.44], [-0.181, 10.399, -10.222], [0.549, 2.084, -10.179], [-4.404, 6.253, -10.101], [-4.225, 16.555, -8.824], [0.146, 4.275, -8.737], [0.088, 8.334, -8.638], [-4.145, 12.553, -8.659], [-4.233, 8.396, -8.574], [-0.034, 12.458, -8.575], [-2.11, 12.517, -7.228], [-6.347, 8.32, -7.284], [-6.21, 12.574, -7.241], [2.146, 8.358, -7.279], [-2.016, 4.175, -7.354], [-2.074, 8.329, -7.314], [-2.093, 10.395, -5.897], [-6.271, 6.269, -5.88], [-6.277, 10.432, -5.911], [2.102, 6.297, -5.881], [2.11, 10.466, -5.923], [-2.092, 6.238, -5.926], [0.0, 10.439, -4.326], [-4.176, 6.264, -4.326], [-4.176, 10.439, -4.326], [-4.176, 14.615, -4.326], [0.0, 2.088, -4.326], [0.0, 6.264, -4.326], [-4.176, 4.176, -2.748], [-4.176, 8.351, -2.748], [-4.176, 12.527, -2.748], [0.0, 0.0, -2.748], [0.0, 4.176, -2.748], [0.0, 8.351, -2.748], [-2.088, 12.527, -1.374], [-6.264, 8.351, -1.374], [-6.264, 12.527, -1.374], [2.088, 8.351, -1.374], [-2.088, 4.176, -1.374], [-2.088, 8.351, -1.374], [-2.088, 10.439, 0.0], [-6.264, 6.264, 0.0], [-6.264, 10.439, 0.0], [2.088, 6.264, 0.0], [2.088, 10.439, 0.0], [-2.088, 6.264, 0.0], [0.0, 10.439, 1.579], [-4.176, 6.264, 1.579], [-4.176, 10.439, 1.579], [-4.176, 14.615, 1.579], [0.0, 2.088, 1.579], [0.0, 6.264, 1.579], [-4.176, 4.176, 3.158], [-4.176, 8.351, 3.158], [-4.176, 12.527, 3.158], [0.0, 0.0, 3.158], [0.0, 4.176, 3.158], [0.0, 8.351, 3.158], [-2.088, 12.527, 4.531], [-6.264, 8.351, 4.531], [-6.264, 12.527, 4.531], [2.088, 8.351, 4.531], [-2.088, 4.176, 4.531], [-2.088, 8.351, 4.531], [-2.119, 10.443, 5.921], [-6.245, 6.254, 5.903], [-6.265, 10.416, 5.886], [2.102, 6.282, 5.909], [2.103, 10.442, 5.94], [-2.086, 6.265, 5.926], [-0.026, 10.59, 7.479], [-4.178, 6.292, 7.526], [-4.146, 14.608, 7.473], [0.015, 6.326, 7.502], [0.055, 2.023, 7.519], [-4.226, 10.319, 7.503], [-4.419, 12.47, 8.94], [0.074, 8.507, 9.007], [-0.234, 12.634, 9.162], [0.168, 4.182, 8.999], [-8.141, 8.268, 9.159], [-4.239, 8.281, 9.24], [2.192, 8.46, 10.289], [-2.418, 12.22, 10.282], [-2.008, 8.084, 10.507], [2.096, 4.302, 10.572], [-6.203, 8.371, 10.784], [-1.487, 4.045, 10.83], [-3.75, 4.041, 11.49], [-1.31, 10.33, 11.405], [1.185, 6.632, 11.57], [-6.193, 10.631, 11.998], [-1.329, 6.198, 11.921], [2.611, 9.647, 12.439], [-3.114, 13.104, 12.464], [-3.94, 6.324, 12.547], [-6.336, 7.086, 13.05], [-2.677, 8.476, 13.088], [-5.569, 13.646, 13.118], [-0.671, 3.662, 13.166], [0.274, 10.285, 13.333], [-4.368, 11.167, 13.715], [-7.677, 9.547, 13.736], [1.57, 7.783, 13.87], [-0.979, 12.847, 13.891], [-4.389, 15.567, 14.226], [0.226, 5.728, 14.05], [-5.072, 8.87, 14.251], [-2.748, 3.792, 14.467], [-1.986, 10.487, 14.372], [-2.426, 7.532, 15.352], [-5.178, 12.754, 15.433], [-5.965, 6.163, 15.435], [-0.068, 2.758, 15.465], [0.753, 9.356, 15.574], [-5.948, 10.274, 16.214], [3.276, 8.653, 16.242], [-2.68, 11.995, 16.196], [-0.105, 6.899, 16.224], [-3.454, 5.342, 16.247], [1.141, 4.402, 16.93], [-1.415, 9.416, 16.889], [-3.889, 14.485, 16.81], [-2.21, 2.791, 16.922], [-4.632, 7.843, 16.775], [-3.8, 10.192, 17.546], [2.052, 6.827, 17.521], [-0.521, 11.861, 17.516], [-7.106, 8.488, 17.516], [-1.302, 5.164, 17.544], [-6.421, 11.208, 18.652], [-0.556, 7.906, 18.628], [-3.106, 12.934, 18.608], [2.783, 9.562, 18.634], [-3.932, 6.286, 18.61], [-3.012, 8.659, 19.378], [-5.517, 13.632, 19.297], [0.289, 10.34, 19.287], [-6.349, 6.989, 19.323], [-0.545, 3.614, 19.327], [-4.268, 11.112, 20.008], [1.586, 7.816, 19.974], [-0.97, 12.84, 19.968], [-7.616, 9.452, 20.016], [-1.79, 6.152, 19.951], [-5.162, 8.719, 20.735], [0.682, 5.405, 20.616], [-1.816, 10.482, 20.724], [-4.325, 15.376, 20.697], [-2.69, 3.74, 20.663], [-5.033, 12.624, 21.789], [0.796, 9.367, 21.729], [-5.929, 5.914, 21.829], [-0.053, 2.669, 21.771], [-2.551, 7.675, 21.819], [-5.936, 10.295, 22.493], [-0.11, 6.961, 22.343], [-2.614, 11.943, 22.632], [3.221, 8.592, 22.449], [-3.439, 5.308, 22.392]]}}, {"contact_face": "(001)", "contact_strains_percent": [2.3, -4.6], "area_angstrom2": 104.6, "formula": "As24Ga55Ge50Pt60Sb25", "electron_barrier_eV": 0.14, "hole_barrier_eV": 0.27, "interface_energy_J_per_m2": 0.51, "rough_electron_barriers_at_the_semiconductors_upper_and_lower_faces_from_the_field_in_its_middle_eV": [0.24, 0.04], "k_mesh": [4, 2, 1], "largest_force_eV_per_angstrom": 0.097, "relaxation_settled": true, "thickest_mixed_layer_angstrom": 1.4, "contact_atoms": 110, "contact_atoms_over_3.6_angstrom_from_the_semiconductors": 75, "structure_from_the_learned_potential": {"lattice_angstrom": [[4.176, 4.176, 0.0], [-12.527, 12.527, 0.0], [-2.059, 5.359, 42.615]], "species": ["Pt", "Pt", "Pt", "Pt", "Pt", "Ge", "Ge", "Ge", "Ge", "Ge", "Ge", "Ge", "Ge", "Ge", "Ge", "Pt", "Pt", "Pt", "Pt", "Pt", "Pt", "Pt", "Pt", "Pt", "Ga", "Ga", "Ga", "Ga", "Ga", "Ga", "Pt", "Pt", "Sb", "Sb", "Sb", "Sb", "Sb", "Sb", "Ga", "Ga", "Ga", "Ga", "Ga", "Ga", "As", "As", "As", "As", "As", "As", "Ga", "Ga", "Ga", "Ga", "Ga", "Ga", "Sb", "Sb", "Sb", "Sb", "Sb", "Sb", "Ga", "Ga", "Ga", "Ga", "Ga", "Ga", "As", "As", "As", "As", "As", "As", "Ga", "Ga", "Ga", "Ga", "Ga", "Ga", "Sb", "Sb", "Sb", "Sb", "Sb", "Sb", "Ga", "Ga", "Ga", "Ga", "Ga", "Ga", "As", "As", "As", "As", "As", "As", "Ga", "Ga", "Ga", "Ga", "Ga", "Ga", "Sb", "Sb", "Sb", "Sb", "Sb", "Sb", "Ga", "Ga", "Ga", "Ga", "Ga", "Ga", "As", "As", "As", "As", "As", "As", "Ga", "Ga", "Ga", "Ga", "Sb", "Ga", "Ga", "Ga", "Pt", "Pt", "Pt", "Pt", "Pt", "Pt", "Pt", "Pt", "Pt", "Ge", "Ge", "Ge", "Ge", "Ge", "Ge", "Ge", "Ge", "Ge", "Ge", "Pt", "Pt", "Pt", "Pt", "Pt", "Pt", "Pt", "Pt", "Pt", "Pt", "Ge", "Ge", "Ge", "Ge", "Ge", "Ge", "Ge", "Ge", "Ge", "Ge", "Pt", "Pt", "Pt", "Pt", "Pt", "Pt", "Pt", "Pt", "Pt", "Pt", "Ge", "Ge", "Ge", "Ge", "Ge", "Ge", "Ge", "Ge", "Ge", "Ge", "Pt", "Pt", "Pt", "Pt", "Pt", "Pt", "Pt", "Pt", "Pt", "Pt", "Ge", "Ge", "Ge", "Ge", "Ge", "Ge", "Ge", "Ge", "Ge", "Ge", "Pt", "Pt", "Pt", "Pt", "Pt"], "cartesian_positions_angstrom": [[-4.21, 6.974, -16.214], [-1.78, 4.459, -16.225], [-9.454, 12.044, -16.192], [0.727, 1.955, -16.141], [-6.718, 9.508, -16.147], [-9.296, 9.402, -15.463], [-4.311, 4.326, -15.432], [-2.661, 11.042, -15.319], [-1.687, 2.066, -15.307], [-11.883, 11.87, -15.333], [-7.997, 13.206, -14.569], [-0.535, 5.656, -14.471], [2.001, 3.284, -14.392], [-5.526, 10.692, -14.256], [-2.871, 8.263, -14.229], [-3.023, 5.779, -13.91], [-8.045, 10.818, -13.904], [-5.378, 8.138, -13.831], [-10.692, 13.393, -13.668], [-5.91, 12.945, -13.158], [1.493, 5.436, -13.13], [-0.639, 7.716, -13.062], [-3.443, 10.373, -12.898], [-8.238, 14.965, -12.92], [-2.201, 3.797, -12.597], [-7.522, 8.707, -12.564], [-0.347, 0.671, -12.533], [-5.091, 6.036, -12.38], [-10.012, 11.235, -12.305], [1.505, 2.491, -11.683], [-8.053, 12.399, -11.372], [-0.12, 4.219, -11.114], [-1.028, 6.643, -10.652], [-1.427, 1.952, -10.388], [-4.263, 10.376, -10.316], [-7.155, 10.189, -10.386], [-8.772, 14.814, -10.296], [-3.859, 6.332, -10.049], [-8.312, 12.522, -8.863], [-0.03, 4.153, -8.687], [-0.058, 8.284, -8.685], [-4.059, 12.503, -8.697], [-0.06, 0.209, -8.697], [-4.13, 8.406, -8.532], [-6.243, 12.583, -7.402], [-10.409, 12.529, -7.42], [-2.059, 8.389, -7.203], [-6.237, 8.348, -7.221], [2.056, 4.159, -7.266], [-2.118, 4.12, -7.302], [-6.262, 10.497, -5.927], [-10.447, 10.46, -5.95], [-2.093, 6.238, -5.907], [-6.254, 6.279, -5.853], [-10.433, 14.579, -5.925], [2.081, 6.248, -5.889], [-4.176, 10.439, -4.326], [-8.351, 10.439, -4.326], [0.0, 6.264, -4.326], [-4.176, 6.264, -4.326], [-8.351, 14.615, -4.326], [0.0, 2.088, -4.326], [-8.351, 8.351, -2.748], [-8.351, 12.527, -2.748], [-4.176, 4.176, -2.748], [-4.176, 8.351, -2.748], [0.0, 0.0, -2.748], [0.0, 4.176, -2.748], [-6.264, 12.527, -1.374], [-10.439, 12.527, -1.374], [-2.088, 8.351, -1.374], [-6.264, 8.351, -1.374], [2.088, 4.176, -1.374], [-2.088, 4.176, -1.374], [-6.264, 10.439, 0.0], [-10.439, 10.439, 0.0], [-2.088, 6.264, 0.0], [-6.264, 6.264, 0.0], [-10.439, 14.615, 0.0], [2.088, 6.264, 0.0], [-4.176, 10.439, 1.579], [-8.351, 10.439, 1.579], [0.0, 6.264, 1.579], [-4.176, 6.264, 1.579], [-8.351, 14.615, 1.579], [0.0, 2.088, 1.579], [-8.351, 8.351, 3.158], [-8.351, 12.527, 3.158], [-4.176, 4.176, 3.158], [-4.176, 8.351, 3.158], [0.0, 0.0, 3.158], [0.0, 4.176, 3.158], [-6.264, 12.527, 4.531], [-10.439, 12.527, 4.531], [-2.088, 8.351, 4.531], [-6.264, 8.351, 4.531], [2.088, 4.176, 4.531], [-2.088, 4.176, 4.531], [-6.245, 10.449, 5.914], [-10.416, 10.425, 5.888], [-2.084, 6.265, 5.936], [-6.275, 6.265, 5.925], [-10.46, 14.624, 5.868], [2.072, 6.26, 5.925], [-8.364, 14.622, 7.39], [0.013, 2.063, 7.486], [-4.189, 6.281, 7.518], [-8.334, 10.39, 7.482], [-4.182, 10.467, 7.552], [0.002, 6.229, 7.563], [-8.415, 12.542, 8.94], [-12.466, 12.48, 9.019], [-4.168, 4.19, 9.101], [-4.232, 8.369, 9.127], [0.006, 4.091, 9.145], [-8.316, 8.368, 9.195], [-6.413, 12.772, 10.313], [-2.12, 8.372, 10.406], [2.215, 3.992, 10.396], [-10.428, 12.305, 10.438], [-2.107, 4.129, 10.539], [-6.196, 8.5, 10.727], [-6.818, 10.756, 11.583], [-9.857, 14.402, 11.525], [-2.142, 6.313, 11.692], [-6.356, 14.543, 12.199], [-4.198, 11.819, 12.56], [-2.952, 3.018, 12.667], [-1.799, 9.311, 12.691], [3.13, 4.524, 12.645], [-5.737, 7.646, 13.339], [-11.113, 13.002, 13.332], [-3.598, 5.358, 13.52], [-8.343, 10.158, 13.441], [-0.62, 2.62, 13.638], [-8.476, 14.705, 13.587], [-1.042, 7.066, 13.875], [1.116, 5.072, 14.09], [-3.761, 9.885, 14.24], [1.697, 2.67, 14.424], [-8.766, 12.364, 14.42], [-3.62, 7.459, 14.698], [-1.372, 4.723, 14.711], [-6.248, 9.814, 14.683], [-11.585, 12.042, 15.603], [-6.523, 7.089, 15.716], [-9.378, 9.307, 15.544], [-4.234, 4.389, 15.771], [-1.618, 1.92, 15.823], [-7.654, 13.719, 16.291], [-5.017, 11.11, 16.477], [2.561, 3.479, 16.547], [-2.525, 8.646, 16.563], [-0.05, 6.082, 16.539], [-2.13, 4.011, 17.161], [-4.581, 6.488, 17.2], [-7.209, 9.086, 17.11], [-9.559, 11.431, 17.051], [0.362, 1.418, 17.239], [0.454, 3.977, 17.842], [-2.075, 6.566, 17.9], [-4.654, 9.031, 17.871], [-7.1, 11.631, 17.736], [-9.637, 13.938, 17.853], [0.75, 6.85, 18.867], [-1.752, 9.388, 18.895], [-4.272, 11.891, 18.82], [-6.779, 14.399, 18.737], [3.255, 4.317, 18.91], [-0.871, 2.728, 19.587], [-3.376, 5.232, 19.584], [-5.912, 7.75, 19.591], [-8.382, 10.27, 19.52], [-10.898, 12.705, 19.607], [1.207, 4.812, 20.28], [-1.297, 7.33, 20.281], [-3.821, 9.846, 20.275], [-6.342, 12.38, 20.182], [-8.797, 14.784, 20.264], [-1.338, 4.765, 20.978], [-3.852, 7.284, 20.976], [-6.37, 9.815, 20.943], [-8.853, 12.254, 20.982], [1.174, 2.245, 20.983], [-1.653, 1.926, 21.974], [-4.148, 4.46, 21.958], [-6.682, 6.964, 21.973], [-9.192, 9.462, 21.906], [-11.676, 11.932, 21.978], [-0.053, 6.104, 22.658], [-2.538, 8.582, 22.672], [-5.076, 11.118, 22.631], [-7.554, 13.577, 22.67], [2.468, 3.546, 22.681], [-2.108, 3.987, 23.365], [-4.622, 6.483, 23.36], [-7.152, 9.035, 23.342], [-9.619, 11.472, 23.376], [0.394, 1.444, 23.376], [0.42, 4.051, 24.053], [-2.094, 6.532, 24.099], [-4.6, 9.055, 24.04], [-7.081, 11.552, 24.108], [-9.583, 14.035, 24.1], [0.726, 6.928, 25.045], [-1.762, 9.339, 25.066], [-4.236, 11.907, 25.04], [-6.765, 14.364, 25.079], [3.215, 4.352, 25.096], [-0.867, 2.683, 25.736], [-3.415, 5.275, 25.826], [-5.833, 7.675, 25.738], [-8.396, 10.255, 25.837], [-10.851, 12.722, 25.797]]}, "structure_relaxed_in_r2scan": {"lattice_angstrom": [[4.176, 4.176, 0.0], [-12.527, 12.527, 0.0], [-2.048, 5.375, 42.566]], "species": ["Pt", "Pt", "Pt", "Pt", "Pt", "Ge", "Ge", "Ge", "Ge", "Ge", "Ge", "Ge", "Ge", "Ge", "Ge", "Pt", "Pt", "Pt", "Pt", "Pt", "Pt", "Pt", "Pt", "Pt", "Ga", "Ga", "Ga", "Ga", "Ga", "Ga", "Pt", "Pt", "Sb", "Sb", "Sb", "Sb", "Sb", "Sb", "Ga", "Ga", "Ga", "Ga", "Ga", "Ga", "As", "As", "As", "As", "As", "As", "Ga", "Ga", "Ga", "Ga", "Ga", "Ga", "Sb", "Sb", "Sb", "Sb", "Sb", "Sb", "Ga", "Ga", "Ga", "Ga", "Ga", "Ga", "As", "As", "As", "As", "As", "As", "Ga", "Ga", "Ga", "Ga", "Ga", "Ga", "Sb", "Sb", "Sb", "Sb", "Sb", "Sb", "Ga", "Ga", "Ga", "Ga", "Ga", "Ga", "As", "As", "As", "As", "As", "As", "Ga", "Ga", "Ga", "Ga", "Ga", "Ga", "Sb", "Sb", "Sb", "Sb", "Sb", "Sb", "Ga", "Ga", "Ga", "Ga", "Ga", "Ga", "As", "As", "As", "As", "As", "As", "Ga", "Ga", "Ga", "Ga", "Sb", "Ga", "Ga", "Ga", "Pt", "Pt", "Pt", "Pt", "Pt", "Pt", "Pt", "Pt", "Pt", "Ge", "Ge", "Ge", "Ge", "Ge", "Ge", "Ge", "Ge", "Ge", "Ge", "Pt", "Pt", "Pt", "Pt", "Pt", "Pt", "Pt", "Pt", "Pt", "Pt", "Ge", "Ge", "Ge", "Ge", "Ge", "Ge", "Ge", "Ge", "Ge", "Ge", "Pt", "Pt", "Pt", "Pt", "Pt", "Pt", "Pt", "Pt", "Pt", "Pt", "Ge", "Ge", "Ge", "Ge", "Ge", "Ge", "Ge", "Ge", "Ge", "Ge", "Pt", "Pt", "Pt", "Pt", "Pt", "Pt", "Pt", "Pt", "Pt", "Pt", "Ge", "Ge", "Ge", "Ge", "Ge", "Ge", "Ge", "Ge", "Ge", "Ge", "Pt", "Pt", "Pt", "Pt", "Pt"], "cartesian_positions_angstrom": [[-4.227, 6.98, -16.202], [-1.746, 4.436, -16.197], [-9.415, 12.022, -16.157], [0.749, 1.959, -16.12], [-6.74, 9.507, -16.138], [-9.29, 9.413, -15.43], [-4.301, 4.32, -15.406], [-2.658, 11.048, -15.29], [-1.654, 2.073, -15.246], [-11.877, 11.866, -15.338], [-7.961, 13.2, -14.552], [-0.517, 5.654, -14.432], [2.013, 3.289, -14.373], [-5.486, 10.678, -14.278], [-2.898, 8.253, -14.206], [-3.007, 5.752, -13.908], [-8.007, 10.813, -13.855], [-5.397, 8.135, -13.806], [-10.651, 13.355, -13.693], [-5.87, 12.928, -13.123], [1.524, 5.407, -13.074], [-0.68, 7.736, -13.027], [-3.438, 10.377, -12.868], [-8.263, 14.955, -12.905], [-2.259, 3.784, -12.587], [-7.507, 8.695, -12.522], [-0.288, 0.653, -12.49], [-5.074, 6.041, -12.385], [-10.022, 11.214, -12.352], [1.466, 2.538, -11.743], [-8.051, 12.414, -11.377], [-0.177, 4.224, -11.161], [-1.075, 6.661, -10.623], [-1.392, 1.924, -10.396], [-4.25, 10.391, -10.295], [-7.13, 10.191, -10.365], [-8.877, 14.78, -10.312], [-3.89, 6.334, -10.028], [-8.285, 12.476, -8.866], [-0.078, 4.269, -8.728], [-0.061, 8.273, -8.664], [-4.059, 12.517, -8.683], [-0.041, 0.154, -8.71], [-4.143, 8.417, -8.512], [-6.235, 12.59, -7.388], [-10.392, 12.518, -7.409], [-2.065, 8.397, -7.187], [-6.239, 8.35, -7.2], [2.044, 4.153, -7.294], [-2.13, 4.114, -7.288], [-6.264, 10.496, -5.924], [-10.446, 10.467, -5.942], [-2.096, 6.24, -5.908], [-6.254, 6.279, -5.844], [-10.433, 14.582, -5.93], [2.083, 6.226, -5.894], [-4.176, 10.439, -4.326], [-8.351, 10.439, -4.326], [0.0, 6.264, -4.326], [-4.176, 6.264, -4.326], [-8.351, 14.615, -4.326], [0.0, 2.088, -4.326], [-8.351, 8.351, -2.748], [-8.351, 12.527, -2.748], [-4.176, 4.176, -2.748], [-4.176, 8.351, -2.748], [0.0, 0.0, -2.748], [0.0, 4.176, -2.748], [-6.264, 12.527, -1.374], [-10.439, 12.527, -1.374], [-2.088, 8.351, -1.374], [-6.264, 8.351, -1.374], [2.088, 4.176, -1.374], [-2.088, 4.176, -1.374], [-6.264, 10.439, 0.0], [-10.439, 10.439, 0.0], [-2.088, 6.264, 0.0], [-6.264, 6.264, 0.0], [-10.439, 14.615, 0.0], [2.088, 6.264, 0.0], [-4.176, 10.439, 1.579], [-8.351, 10.439, 1.579], [0.0, 6.264, 1.579], [-4.176, 6.264, 1.579], [-8.351, 14.615, 1.579], [0.0, 2.088, 1.579], [-8.351, 8.351, 3.158], [-8.351, 12.527, 3.158], [-4.176, 4.176, 3.158], [-4.176, 8.351, 3.158], [0.0, 0.0, 3.158], [0.0, 4.176, 3.158], [-6.264, 12.527, 4.531], [-10.439, 12.527, 4.531], [-2.088, 8.351, 4.531], [-6.264, 8.351, 4.531], [2.088, 4.176, 4.531], [-2.088, 4.176, 4.531], [-6.23, 10.447, 5.905], [-10.413, 10.424, 5.88], [-2.079, 6.262, 5.939], [-6.279, 6.259, 5.942], [-10.468, 14.624, 5.865], [2.07, 6.259, 5.934], [-8.365, 14.625, 7.358], [0.011, 2.066, 7.488], [-4.18, 6.264, 7.517], [-8.32, 10.378, 7.442], [-4.191, 10.469, 7.565], [0.002, 6.215, 7.57], [-8.384, 12.533, 8.878], [-12.454, 12.462, 9.003], [-4.158, 4.172, 9.11], [-4.246, 8.347, 9.119], [0.03, 4.083, 9.165], [-8.333, 8.396, 9.192], [-6.422, 12.811, 10.297], [-2.128, 8.37, 10.407], [2.244, 3.94, 10.416], [-10.379, 12.289, 10.344], [-2.096, 4.109, 10.56], [-6.209, 8.535, 10.705], [-6.863, 10.785, 11.56], [-9.916, 14.329, 11.565], [-2.19, 6.312, 11.697], [-6.35, 14.647, 12.147], [-4.169, 11.86, 12.582], [-2.984, 3.015, 12.665], [-1.808, 9.332, 12.683], [3.157, 4.54, 12.629], [-5.717, 7.641, 13.348], [-11.14, 13.014, 13.429], [-3.61, 5.348, 13.528], [-8.366, 10.198, 13.408], [-0.656, 2.639, 13.665], [-8.486, 14.734, 13.623], [-1.058, 7.097, 13.851], [1.128, 5.068, 14.044], [-3.775, 9.895, 14.242], [1.668, 2.671, 14.446], [-8.804, 12.355, 14.501], [-3.602, 7.478, 14.662], [-1.367, 4.76, 14.747], [-6.268, 9.82, 14.675], [-11.629, 11.956, 15.658], [-6.565, 7.058, 15.727], [-9.311, 9.367, 15.558], [-4.198, 4.424, 15.787], [-1.657, 1.914, 15.831], [-7.571, 13.605, 16.32], [-5.066, 11.142, 16.476], [2.498, 3.562, 16.539], [-2.527, 8.593, 16.57], [-0.042, 6.103, 16.52], [-2.12, 3.974, 17.179], [-4.626, 6.48, 17.196], [-7.195, 9.056, 17.113], [-9.602, 11.447, 17.09], [0.366, 1.414, 17.184], [0.421, 3.994, 17.855], [-2.086, 6.542, 17.898], [-4.641, 9.06, 17.855], [-7.13, 11.581, 17.789], [-9.614, 13.977, 17.805], [0.739, 6.848, 18.862], [-1.75, 9.388, 18.895], [-4.271, 11.878, 18.813], [-6.778, 14.375, 18.746], [3.278, 4.341, 18.904], [-0.858, 2.725, 19.595], [-3.37, 5.228, 19.584], [-5.901, 7.771, 19.584], [-8.387, 10.252, 19.544], [-10.881, 12.74, 19.587], [1.222, 4.828, 20.26], [-1.285, 7.339, 20.283], [-3.798, 9.856, 20.271], [-6.31, 12.374, 20.202], [-8.772, 14.813, 20.243], [-1.329, 4.773, 20.964], [-3.853, 7.288, 20.959], [-6.358, 9.809, 20.939], [-8.855, 12.27, 20.962], [1.181, 2.25, 20.964], [-1.651, 1.937, 21.968], [-4.154, 4.468, 21.964], [-6.683, 6.978, 21.958], [-9.184, 9.463, 21.931], [-11.67, 11.947, 21.956], [-0.044, 6.08, 22.646], [-2.546, 8.58, 22.665], [-5.088, 11.094, 22.629], [-7.565, 13.579, 22.653], [2.463, 3.54, 22.652], [-2.117, 4.002, 23.353], [-4.629, 6.512, 23.342], [-7.154, 9.01, 23.359], [-9.628, 11.481, 23.369], [0.391, 1.441, 23.363], [0.433, 4.049, 24.044], [-2.078, 6.545, 24.087], [-4.591, 9.061, 24.042], [-7.093, 11.549, 24.094], [-9.587, 14.046, 24.081], [0.75, 6.927, 25.031], [-1.75, 9.358, 25.042], [-4.23, 11.891, 25.05], [-6.77, 14.378, 25.057], [3.219, 4.362, 25.064], [-0.851, 2.699, 25.717], [-3.425, 5.326, 25.833], [-5.777, 7.678, 25.773], [-8.384, 10.256, 25.858], [-10.835, 12.739, 25.803]]}}, {"contact_face": "(001)", "contact_strains_percent": [6.0, 2.3], "area_angstrom2": 69.7, "formula": "As16Ga36Ge24Pt32Sb17", "electron_barrier_eV": 0.37, "hole_barrier_eV": 0.04, "interface_energy_J_per_m2": 0.42, "k_mesh": [4, 2, 1], "largest_force_eV_per_angstrom": 0.057, "relaxation_settled": true, "thickest_mixed_layer_angstrom": 2.2, "contact_atoms": 56, "contact_atoms_over_3.6_angstrom_from_the_semiconductors": 30, "structure_from_the_learned_potential": {"lattice_angstrom": [[4.176, 4.176, 0.0], [-8.351, 8.351, 0.0], [4.758, -0.664, 38.543]], "species": ["Pt", "Pt", "Pt", "Ge", "Ge", "Ge", "Ge", "Ge", "Ge", "Pt", "Pt", "Pt", "Pt", "Pt", "Pt", "Ga", "Ga", "Ga", "Ga", "Sb", "Pt", "Pt", "Sb", "Sb", "Sb", "Ga", "Ga", "Ga", "Ga", "As", "As", "As", "As", "Ga", "Ga", "Ga", "Ga", "Sb", "Sb", "Sb", "Sb", "Ga", "Ga", "Ga", "Ga", "As", "As", "As", "As", "Ga", "Ga", "Ga", "Ga", "Sb", "Sb", "Sb", "Sb", "Ga", "Ga", "Ga", "Ga", "As", "As", "As", "As", "Ga", "Ga", "Ga", "Ga", "Sb", "Sb", "Sb", "Sb", "Ga", "Ga", "Ga", "Ga", "As", "As", "As", "As", "Ga", "Ga", "Ga", "Sb", "Ga", "Pt", "Pt", "Pt", "Pt", "Pt", "Pt", "Ge", "Ge", "Ge", "Ge", "Ge", "Ge", "Pt", "Pt", "Pt", "Pt", "Pt", "Pt", "Ge", "Ge", "Ge", "Ge", "Ge", "Ge", "Pt", "Pt", "Pt", "Pt", "Pt", "Pt", "Ge", "Ge", "Ge", "Ge", "Ge", "Ge", "Pt", "Pt", "Pt"], "cartesian_positions_angstrom": [[2.387, 4.475, -15.986], [-0.412, 7.3, -15.975], [-3.22, 10.035, -15.894], [-0.603, 4.816, -15.456], [-6.12, 10.349, -15.371], [-3.458, 7.494, -15.258], [-0.725, 1.846, -14.371], [-6.314, 7.408, -14.215], [-3.584, 4.515, -14.17], [0.949, 5.938, -13.77], [-1.972, 8.642, -13.621], [-4.575, 11.341, -13.643], [-1.321, 4.085, -13.215], [-7.012, 9.691, -13.134], [-4.292, 6.644, -12.894], [-1.446, 6.501, -12.569], [-4.414, 9.098, -12.514], [1.591, 3.857, -12.562], [-2.059, 10.041, -11.348], [-2.073, 2.419, -11.288], [3.75, 4.564, -11.181], [-4.304, 10.354, -10.396], [1.345, 2.19, -10.327], [-3.773, 6.267, -10.182], [-0.46, 6.285, -10.048], [-4.176, 8.514, -8.806], [-4.184, 12.269, -8.759], [0.067, 4.035, -8.696], [-4.226, 4.218, -8.557], [-2.146, 8.418, -7.256], [-6.26, 8.35, -7.353], [2.119, 4.202, -7.28], [-2.062, 4.106, -7.3], [-2.084, 6.272, -5.936], [-6.266, 6.318, -5.91], [-6.269, 10.428, -5.94], [2.091, 6.247, -5.887], [0.0, 6.264, -4.326], [-4.176, 6.264, -4.326], [-4.176, 10.439, -4.326], [0.0, 2.088, -4.326], [-4.176, 4.176, -2.748], [-4.176, 8.351, -2.748], [0.0, 0.0, -2.748], [0.0, 4.176, -2.748], [-2.088, 8.351, -1.374], [-6.264, 8.351, -1.374], [2.088, 4.176, -1.374], [-2.088, 4.176, -1.374], [-2.088, 6.264, 0.0], [-6.264, 6.264, 0.0], [-6.264, 10.439, 0.0], [2.088, 6.264, 0.0], [0.0, 6.264, 1.579], [-4.176, 6.264, 1.579], [-4.176, 10.439, 1.579], [0.0, 2.088, 1.579], [-4.176, 4.176, 3.158], [-4.176, 8.351, 3.158], [0.0, 0.0, 3.158], [0.0, 4.176, 3.158], [-2.088, 8.351, 4.531], [-6.264, 8.351, 4.531], [2.088, 4.176, 4.531], [-2.088, 4.176, 4.531], [-2.107, 6.284, 5.91], [-6.275, 6.257, 5.941], [-6.265, 10.436, 5.929], [2.122, 6.255, 5.881], [0.031, 6.248, 7.406], [-0.005, 2.057, 7.512], [-4.182, 6.315, 7.526], [-4.198, 10.413, 7.559], [-4.067, 4.146, 8.984], [-0.047, 4.194, 9.015], [4.153, 4.156, 9.146], [-4.258, 8.363, 9.24], [-1.927, 8.146, 10.314], [1.978, 4.31, 10.38], [-2.017, 4.447, 10.483], [-6.44, 8.267, 10.708], [1.639, 6.437, 11.497], [-5.737, 6.019, 11.545], [-1.779, 6.601, 12.33], [-4.24, 9.547, 12.507], [1.264, 3.617, 12.668], [-1.24, 3.789, 13.077], [-6.868, 9.317, 13.17], [-4.108, 6.792, 13.274], [0.345, 6.264, 13.617], [-2.092, 9.009, 14.012], [-5.0, 11.7, 13.995], [-3.574, 4.525, 14.239], [-0.701, 1.689, 14.282], [-6.363, 7.297, 14.495], [-0.57, 4.649, 15.366], [-6.182, 10.136, 15.486], [-3.281, 7.427, 15.551], [1.898, 4.894, 15.995], [-0.776, 7.618, 16.097], [-3.647, 10.398, 16.196], [0.129, 2.454, 16.706], [-2.584, 5.207, 16.694], [-5.353, 7.993, 16.79], [1.342, 6.887, 17.312], [-1.452, 9.649, 17.359], [-4.31, 12.495, 17.325], [1.172, 4.032, 18.354], [-1.548, 6.749, 18.404], [-4.358, 9.58, 18.485], [-1.307, 3.767, 18.974], [-4.039, 6.499, 18.989], [-6.875, 9.31, 18.993], [0.47, 6.157, 19.686], [-2.303, 8.92, 19.699], [-5.169, 11.782, 19.647], [-0.712, 1.733, 20.247], [-3.45, 4.474, 20.284], [-6.19, 7.272, 20.214], [-0.598, 4.615, 21.355], [-3.321, 7.34, 21.342], [-6.137, 10.186, 21.314], [1.91, 4.852, 21.936], [-0.832, 7.595, 21.953], [-3.629, 10.455, 21.842]]}, "structure_relaxed_in_r2scan": {"lattice_angstrom": [[4.176, 4.176, 0.0], [-8.351, 8.351, 0.0], [4.694, -0.558, 38.52]], "species": ["Pt", "Pt", "Pt", "Ge", "Ge", "Ge", "Ge", "Ge", "Ge", "Pt", "Pt", "Pt", "Pt", "Pt", "Pt", "Ga", "Ga", "Ga", "Ga", "Sb", "Pt", "Pt", "Sb", "Sb", "Sb", "Ga", "Ga", "Ga", "Ga", "As", "As", "As", "As", "Ga", "Ga", "Ga", "Ga", "Sb", "Sb", "Sb", "Sb", "Ga", "Ga", "Ga", "Ga", "As", "As", "As", "As", "Ga", "Ga", "Ga", "Ga", "Sb", "Sb", "Sb", "Sb", "Ga", "Ga", "Ga", "Ga", "As", "As", "As", "As", "Ga", "Ga", "Ga", "Ga", "Sb", "Sb", "Sb", "Sb", "Ga", "Ga", "Ga", "Ga", "As", "As", "As", "As", "Ga", "Ga", "Ga", "Sb", "Ga", "Pt", "Pt", "Pt", "Pt", "Pt", "Pt", "Ge", "Ge", "Ge", "Ge", "Ge", "Ge", "Pt", "Pt", "Pt", "Pt", "Pt", "Pt", "Ge", "Ge", "Ge", "Ge", "Ge", "Ge", "Pt", "Pt", "Pt", "Pt", "Pt", "Pt", "Ge", "Ge", "Ge", "Ge", "Ge", "Ge", "Pt", "Pt", "Pt"], "cartesian_positions_angstrom": [[2.39, 4.449, -15.979], [-0.408, 7.224, -15.963], [-3.268, 10.001, -15.924], [-0.528, 4.685, -15.463], [-6.023, 10.258, -15.423], [-3.387, 7.379, -15.277], [-0.656, 1.727, -14.319], [-6.28, 7.229, -14.224], [-3.547, 4.425, -14.188], [0.937, 5.836, -13.754], [-2.02, 8.627, -13.615], [-4.648, 11.347, -13.6], [-1.301, 3.986, -13.204], [-6.84, 9.49, -13.204], [-4.222, 6.515, -12.879], [-1.426, 6.438, -12.625], [-4.383, 8.996, -12.524], [1.548, 3.761, -12.478], [-2.089, 10.024, -11.372], [-2.095, 2.31, -11.329], [3.912, 4.585, -11.228], [-4.366, 10.359, -10.449], [1.239, 2.301, -10.255], [-3.814, 6.294, -10.161], [-0.536, 6.296, -10.05], [-4.207, 8.562, -8.809], [-4.165, 12.269, -8.794], [0.049, 4.13, -8.604], [-4.248, 4.219, -8.55], [-2.171, 8.458, -7.249], [-6.27, 8.376, -7.35], [2.148, 4.24, -7.27], [-2.088, 4.126, -7.263], [-2.091, 6.304, -5.931], [-6.268, 6.344, -5.896], [-6.272, 10.456, -5.935], [2.094, 6.271, -5.863], [0.0, 6.264, -4.326], [-4.176, 6.264, -4.326], [-4.176, 10.439, -4.326], [0.0, 2.088, -4.326], [-4.176, 4.176, -2.748], [-4.176, 8.351, -2.748], [0.0, 0.0, -2.748], [0.0, 4.176, -2.748], [-2.088, 8.351, -1.374], [-6.264, 8.351, -1.374], [2.088, 4.176, -1.374], [-2.088, 4.176, -1.374], [-2.088, 6.264, 0.0], [-6.264, 6.264, 0.0], [-6.264, 10.439, 0.0], [2.088, 6.264, 0.0], [0.0, 6.264, 1.579], [-4.176, 6.264, 1.579], [-4.176, 10.439, 1.579], [0.0, 2.088, 1.579], [-4.176, 4.176, 3.158], [-4.176, 8.351, 3.158], [0.0, 0.0, 3.158], [0.0, 4.176, 3.158], [-2.088, 8.351, 4.531], [-6.264, 8.351, 4.531], [2.088, 4.176, 4.531], [-2.088, 4.176, 4.531], [-2.104, 6.287, 5.907], [-6.282, 6.256, 5.939], [-6.248, 10.431, 5.935], [2.133, 6.254, 5.87], [0.044, 6.253, 7.389], [0.0, 2.058, 7.502], [-4.187, 6.324, 7.516], [-4.187, 10.404, 7.58], [-4.074, 4.152, 8.958], [-0.041, 4.203, 8.995], [4.151, 4.172, 9.135], [-4.264, 8.343, 9.264], [-1.915, 8.131, 10.308], [1.981, 4.328, 10.386], [-2.022, 4.478, 10.433], [-6.46, 8.246, 10.71], [1.671, 6.474, 11.46], [-5.78, 6.008, 11.57], [-1.769, 6.539, 12.283], [-4.26, 9.542, 12.48], [1.245, 3.619, 12.668], [-1.285, 3.859, 13.089], [-6.932, 9.357, 13.126], [-4.108, 6.795, 13.238], [0.413, 6.221, 13.594], [-2.094, 8.96, 14.0], [-4.997, 11.686, 13.998], [-3.618, 4.559, 14.275], [-0.736, 1.703, 14.24], [-6.417, 7.304, 14.42], [-0.57, 4.678, 15.393], [-6.194, 10.16, 15.464], [-3.292, 7.398, 15.534], [1.933, 4.881, 15.982], [-0.763, 7.582, 16.087], [-3.594, 10.389, 16.204], [0.098, 2.477, 16.67], [-2.613, 5.233, 16.698], [-5.378, 8.03, 16.72], [1.378, 6.885, 17.306], [-1.419, 9.639, 17.34], [-4.278, 12.486, 17.312], [1.2, 3.966, 18.344], [-1.523, 6.707, 18.404], [-4.336, 9.512, 18.471], [-1.343, 3.837, 18.973], [-4.085, 6.59, 18.957], [-6.919, 9.384, 18.968], [0.54, 6.11, 19.67], [-2.24, 8.888, 19.689], [-5.096, 11.738, 19.643], [-0.777, 1.754, 20.224], [-3.524, 4.503, 20.236], [-6.249, 7.314, 20.18], [-0.634, 4.671, 21.345], [-3.368, 7.428, 21.322], [-6.168, 10.239, 21.303], [1.952, 4.796, 21.929], [-0.803, 7.544, 21.945], [-3.558, 10.4, 21.84]]}}], "notes_on_the_results": {"notes": ["at electron barriers under 0.19 eV the Fermi level is inside r²SCAN's own conduction band, whose electrons may hold the barrier up", "in 3 of its 4 cells the two crystals have mixed, so the interface isn't abrupt: the barrier there is that of the mixed layer found, and not of the contact's own crystal and face, and the interface energy includes the heat of that reaction, as far as this thin cell and short search let it go", "the search could add or remove atoms at the chemical potentials given, as if from a reservoir, and the interface energy includes what that gained; had the two crystals been their only source, with pure elements left over or the alloy's proportions shifted, the same cells would give 0.95 J/m², or less if those elements reacted in turn", "along (001) this ordered alloy is a stack of pure planes, and the search tried only three of each face's four endings, so which parent compound's layer meets the contact, and a surplus of up to a plane, may come from that limit or from only a slight preference"]}, "run_times": ["structure search with the learned potential PET-MAD, 6 runs (123 to 214 atoms): 695 to 1,530 s each on 16 vCPUs (AMD EPYC).", "r²SCAN relaxation in our DFT code, 2 runs (123 to 125 atoms): 119 to 247 s each on 16 vCPUs (AMD EPYC).", "r²SCAN single point in our DFT code (123 atoms): 1,015 s on 16 vCPUs (Intel Xeon).", "r²SCAN relaxation in our DFT code, 2 runs (194 to 214 atoms): 236 to 313 s each on 60 vCPUs (Intel Xeon).", "r²SCAN single point in our DFT code, 2 runs (194 to 214 atoms): 217 to 369 s each on 60 vCPUs (AMD EPYC, Intel Xeon).", "r²SCAN single point in our DFT code (125 atoms): 181 s on 16 vCPUs (AMD EPYC)."]}